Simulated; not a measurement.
{"formula": "Mg3Cu7Si4", "space_group": "C2/m", "property": "plasma frequency and Fermi velocity", "method": {"name": "r²SCAN", "program": "The DFT code and BoltzTraP2 26.3.1", "known_error": "In our tests on 28 metals, its plasma frequencies missed the measured ones by 13% in the median and were mostly too high, most of all in the magnets Fe and FeSn, at 1.7 and 2.6 times the measured."}, "notes": ["BoltzTraP2 interpolated the bands from 2254 irreducible k-points. The sums over the Fermi surface are at 300 K, without spin–orbit coupling. The plasma frequency is Drude's, unscreened. All electrons are taken to have one mean free path λ, which isn't calculated. Correlations that make electrons heavier are left out."], "structure": {"cell": {"a": 14.394, "b": 3.941, "c": 8.495, "beta": 124.55}, "sites": [["Mg", "2a", 0, 0, 0], ["Mg", "4i", 0.3233, 0, 0.3322], ["Cu", "2c", 0, 0, 0.5], ["Cu", "4i", 0.1349, 0, 0.3956], ["Cu", "4i", 0.3096, 0, 0.9732], ["Cu", "4i", 0.4973, 0, 0.7224], ["Si", "4i", 0.1111, 0, 0.8291], ["Si", "4i", 0.3239, 0, 0.7013]], "relaxed_in": "r²SCAN", "starting_structure": "a calculated one from the Alexandria database"}, "values": {"plasma_frequency_eV": 5.16, "rms_fermi_velocity_1e5_m_per_s": 7.56, "resistivity_times_mean_free_path_1e-16_ohm_m2": 14.7, "lowest_plasma_frequency_eV": 4.27, "highest_plasma_frequency_eV": 6.16, "resistivity_times_mean_free_path_along_best_axis_1e-16_ohm_m2": 10.7, "resistivity_times_mean_free_path_along_worst_axis_1e-16_ohm_m2": 20.1}, "ground_state": {"method": "r²SCAN", "program": "dft", "energy_above_hull_meV_per_atom": 79, "magnetic_order": "none"}, "notes_on_the_results": {"notes": ["The plasma frequency is 6.16 eV along b, 4.86 along [10−1] and 4.27 at 20° from the normal to the ab plane, with a root mean square of 5.16. On their own k-mesh, these sums have 0.25 states per eV and atom at the Fermi level.", "The resistivity times λ is 10.7 × 10⁻¹⁶ Ω m² along b, 16.3 at 5° from [10−1] and 20.1 at 25° from the normal to the ab plane, with a harmonic mean of 14.7."]}, "run_times": {"this_property": ["r²SCAN single point with band energies, 9 runs (14 atoms, 240 k-points): from 21 s (bands at 111 k-points) to 58 s (bands at 787 k-points) on 16 vCPUs, summing to 6.2 min.", "BoltzTraP2, band interpolation and Boltzmann transport, 4 runs (14 atoms): from 5 s (7 bands, 111 irreducible k-points) to 26 s (7 bands, 2,254 irreducible k-points) on 4 vCPUs (AMD EPYC), summing to 47 s.", "Together these used 1.7 vCPU-hours."]}}